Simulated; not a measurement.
{"formula": "Ta5Rh4Ir", "space_group": "P4/mmm", "property": "relaxed structure and formation energy", "method": {"name": "r²SCAN", "program": "dft", "known_error": "On alloys and other crystals with few anions or none in our tests, it missed measured formation enthalpies by 0.05 eV per atom and volumes by 1.5% on average. Its competing phases and elements may have used any of our builds. Put on one zero, their energies agreed within 0.13 meV per atom in nine of ten, but about one magnetic run in fifty ended in another state."}, "notes": ["A learned potential took the relaxation's first steps, and DFT finished it. No distortion of lower symmetry was looked for, except any that an order of spins or orbitals brings, so the crystal may be unstable against one.", "The values with spin–orbit coupling rest on a further run, with no atom moved. All the others leave it out.", "The hull is built from a list of measured and predicted phases of these elements, in the same method. Most of those were relaxed by a learned potential and then loosely by DFT, which in a few left the potential's cell as it was.", "In our tests the cohesive energies of 22 transition metals missed by 0.4 eV per atom on average, and a compound carries its elements' errors in proportion.", "The states at the Fermi level are averaged over about 0.1 eV.", "A label such as Ta1 counts that element's sites, in the structure's order.", "The formation energy is relative to bcc Ta, fcc Rh and fcc Ir.", "Our list of phases has no other structure of this formula, so none was compared."], "values": {"formation_energy_eV_per_atom": -0.532, "energy_above_hull_meV_per_atom": 64, "cohesive_energy_eV_per_atom": 7.4, "band_gap_eV": 0.0, "states_at_fermi_level_per_eV_per_atom": 0.7, "unenhanced_sommerfeld_coefficient_mJ_per_K2_per_mol_of_atoms": 1.64, "density_g_per_cm3": 16.0, "volume_Å3_per_atom": 15.66, "magnetic_order": "none", "formation_energy_with_spin_orbit_eV_per_atom": -0.534, "band_gap_with_spin_orbit_eV": 0.0, "states_at_fermi_level_with_spin_orbit_per_eV_per_atom": 0.71, "dimensions_of_bonding": 3, "is_polar": false, "nearest_neighbours_Å": {"Ta–Rh": 2.78, "Ta–Ir": 2.79}, "neighbours": {"Ta1": "8 Rh at 2.78 Å and 4 Ta at 2.86 Å [cuboctahedron]", "Ta2": "8 Rh at 2.78 Å and 4 Ta at 2.86 Å [cuboctahedron]", "Ta3": "4 Ir at 2.79 Å, 4 Rh at 2.79 Å and 4 Ta at 2.86 Å [cuboctahedron]", "Rh1": "8 Ta at 2.78 Å and 4 Rh at 2.86 Å [cuboctahedron]", "Rh2": "8 Ta (4 at 2.78 and 4 at 2.79 Å) and 4 Rh at 2.86 Å [cuboctahedron]", "Ir": "8 Ta at 2.79 Å and 4 Ir at 2.86 Å [cuboctahedron]"}, "shortest_distances_of_other_pairs_Å": {"Rh–Ir": 3.84}, "lowest_mixture_of_other_formulas": [{"formula": "TaRh2", "space_group": "I4_1/amd", "share_of_atoms": 0.6, "formation_energy_eV_per_atom": -0.633, "structure_is_from": "our own calculations"}, {"formula": "Ta3Ir", "space_group": "Pm-3n", "share_of_atoms": 0.4, "formation_energy_eV_per_atom": -0.542, "structure_is_by_analogy": true}], "energy_above_that_mixture_meV_per_atom": 64}, "structure": {"cell": {"a": 2.863, "c": 19.103}, "sites": [["Ta", "1a", 0, 0, 0], ["Ta", "2g", 0, 0, 0.1995], ["Ta", "2g", 0, 0, 0.3996], ["Rh", "2h", 0.5, 0.5, 0.1001], ["Rh", "2h", 0.5, 0.5, 0.299], ["Ir", "1d", 0.5, 0.5, 0.5]], "relaxed_in": "r²SCAN", "before_relaxation": {"source": "a calculated one from the Alexandria database", "space_group": "P4/mmm", "cell": {"a": 2.889, "c": 19.166}, "sites": [["Ta", "1a", 0, 0, 0], ["Ta", "2g", 0, 0, 0.1996], ["Ta", "2g", 0, 0, 0.3998], ["Rh", "2h", 0.5, 0.5, 0.1], ["Rh", "2h", 0.5, 0.5, 0.299], ["Ir", "1d", 0.5, 0.5, 0.5]]}}, "notes_on_the_results": {"notes": ["No lower state came from starting with parallel or opposed spins."]}, "run_times": {"relaxation_and_ground_state": ["The learned potential PET-MAD, first guess at the structure, which DFT may not use (10 atoms): 18 s on 4 vCPUs (AMD EPYC).", "r²SCAN single point, 12 runs: from 8 s (10 atoms, 196 k-points, light settings) to 34 s (10 atoms, 64 k-points, spin-polarised) on 4 vCPUs, summing to 3.6 min.", "r²SCAN single point (20 atoms, 121 k-points, spin-polarised, light settings): 9 s on 16 vCPUs (Intel Xeon).", "r²SCAN relaxation (10 atoms, 242 k-points, 4 steps): 34 s on 4 vCPUs (Intel Xeon).", "r²SCAN single point with band energies (10 atoms, 288 k-points, bands at 155 k-points): 8 s on 16 vCPUs (AMD EPYC).", "r²SCAN single point with density of states (10 atoms, 162 k-points, 1,296-point k-mesh for the density of states): 16 s on 4 vCPUs (AMD EPYC).", "r²SCAN+SOC single point with density of states (10 atoms, 162 k-points, 1,296-point k-mesh for the density of states): 24 s on 16 vCPUs (AMD EPYC).", "Together these used 30 vCPU-minutes."]}}